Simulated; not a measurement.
{"material": "amorphous Zr₆₉Al₁₉Ti₁₂ oxide", "family": "amorphous high-κ oxides", "design": {"base": "Zr", "second": "Ti", "second_percent": 12, "third": "Al", "third_percent": 19, "fourth": null, "fourth_percent": 0, "nitrogen": 0}, "nominal_atomic_percent": {"Al": 6.54, "O": 65.58, "Ti": 4.13, "Zr": 23.75}, "method": "One cell of this glass, which learned potentials quenched from the melt and DFT then relaxed. One cell's values scatter about the glass's. Springs kept the hot anions from pairing. So fast a quench leaves more disorder than a real glass has, and the composition may really crystallise or unmix. VASP then calculated the cells in r²SCAN+rVV10 at one k-point, without spin. A cell counts as relaxed if no force is over 0.15 eV/Å. A learned potential proposes how the ions follow a strain or a field, and directions in which it slides are pinned. That can leave one cell's modulus a fifth too high. The moduli are Voigt's averages, an upper bound. Neighbours are counted within 1.32 times the cation's usual distance to its three nearest anions, and their means are over the cations. The mean bond length averages each kind of bond's median. The formation energy is from the elements' crystals and molecules, whose runs had their own cutoff and k-meshes, with no correction. The electrons' responses are plain r²SCAN's. The spectrum is of independent electrons on a finer mesh, with the empty bands raised by HSE06's shift. Tauc's line is fitted where α is 30,000 to 200,000 per cm, and no gap is given where it ends well below the cells' lowest transitions. The index is at 633 nm, from ε∞ in a finite field, with that spectrum's dispersion.", "check_against_measurements": {"summary": "Against measurements on dense films and bulk glasses of oxides and oxynitrides, this method's mean error, and its root-mean-square error in a change, were: density 1% low and 5% (45 cases); Young's modulus 18% low and 21% (29 cases); index 1% high and 3% (34 cases); dielectric constant κ 3% low and 37% (76 cases); Tauc gap 13% low and 23% (31 cases, and 1 with no value). Over amorphous materials of all sorts, they were 1% high and 2% for 50 bond lengths, and 1% high and 13% for 53 coordination numbers. No formation energy or thermal conductivity was compared.", "properties": {"density": {"bar": "met", "least_change_taken_as_resolved": "12%"}, "Young's modulus": {"bar": "missed, with an error in a change of 21% (23% among films), against a bar of 11% and 64% for predicting no change", "least_change_taken_as_resolved": "26%"}, "refractive index": {"bar": "missed, with an error in a change of 4.1% among films, against a bar of 3.5% and 19% for predicting no change", "least_change_taken_as_resolved": "7%"}, "dielectric constant κ": {"bar": "missed, with an error in a change of 37% (45% among films), against a bar of 15% and 90% for predicting no change", "least_change_taken_as_resolved": "57%"}, "Tauc gap": {"bar": "missed, with an error in a change of 23%, against a bar of 9% and 39% for predicting no change", "least_change_taken_as_resolved": "26%"}, "mean bond length": {"bar": "missed, with an error in a change of 2.7% among films, against a bar of 2% and 22% for predicting no change", "least_change_taken_as_resolved": "4%"}, "mean coordination number": {"bar": "missed, with an error in a change of 13% (15% among films), against a bar of 10% and 69% for predicting no change", "least_change_taken_as_resolved": "17%"}}}, "known_limit": "In the comparison with measurements, five of nine films with much La or Zr had a calculated κ of 1.6 to 1.8 times the measured one, though two of LaLuO₃ had a third too little. So a rise in κ that comes from adding either may not be real.", "atoms_in_the_cell": {"Al": 8, "O": 68, "Ti": 4, "Zr": 24}, "density_g_per_cm3": 4.812, "youngs_modulus_gpa": 131.755, "mean_coordination": 5.806, "mean_bond_length_angstrom": 2.049, "formation_energy_ev_per_atom": -3.511, "static_dielectric_constant": 20.524, "refractive_index": 2.108, "tauc_gap_ev": 4.524, "bulk_modulus_gpa": 119.562, "shear_modulus_gpa": 50.046, "electronic_dielectric_constant": 4.291, "hse06_gap_between_levels_at_gamma_ev": 4.661, "failures": [], "structure_from_the_learned_potential": {"cubic_cell_side_angstrom": 10.848, "positions_angstrom": {"Al": [[0.356, 5.647, 4.181], [0.79, 0.874, 0.806], [4.671, 3.778, 9.933], [5.203, 5.682, 1.669], [1.309, 7.921, 6.128], [1.402, 9.328, 2.768], [6.952, 3.082, 5.622], [1.678, 3.783, 1.966]], "O": [[10.236, 0.598, 6.516], [0.077, 9.041, 6.431], [9.929, 0.576, 1.242], [1.534, 6.725, 7.371], [5.227, 2.126, 10.439], [2.299, 1.779, 0.241], [1.158, 1.635, 8.329], [2.363, 2.947, 6.238], [4.161, 10.433, 0.698], [3.058, 8.276, 6.07], [0.487, 2.555, 1.637], [8.071, 8.533, 4.363], [2.199, 0.097, 6.559], [7.458, 1.14, 10.779], [8.237, 6.597, 9.889], [5.688, 9.981, 4.457], [4.581, 1.315, 6.263], [5.376, 3.87, 5.437], [9.474, 6.027, 4.353], [3.852, 0.213, 9.057], [8.23, 3.883, 4.747], [7.08, 9.424, 9.976], [7.744, 9.845, 6.521], [7.699, 2.076, 2.619], [9.552, 3.227, 7.341], [9.732, 6.463, 7.739], [10.801, 6.257, 10.549], [2.853, 9.043, 3.727], [0.053, 2.343, 4.389], [9.811, 9.139, 8.897], [5.462, 1.32, 2.24], [7.38, 6.28, 6.183], [1.11, 4.275, 8.105], [7.628, 3.796, 10.465], [3.738, 5.657, 7.258], [9.155, 3.991, 2.068], [5.876, 6.973, 0.743], [9.535, 0.843, 9.155], [9.623, 8.602, 0.54], [4.575, 8.696, 9.573], [0.952, 10.539, 10.276], [3.599, 6.31, 2.191], [1.237, 7.094, 4.591], [6.98, 1.387, 5.299], [2.085, 4.461, 0.359], [6.474, 4.863, 2.661], [5.556, 5.096, 9.128], [10.101, 3.51, 10.058], [3.112, 3.163, 2.734], [6.687, 1.071, 8.253], [0.298, 4.7, 5.703], [4.947, 4.215, 0.766], [7.644, 9.83, 1.861], [7.228, 3.787, 7.273], [2.73, 7.13, 10.014], [10.614, 9.075, 3.412], [8.983, 0.341, 3.909], [5.702, 7.331, 7.706], [3.35, 3.239, 8.917], [3.419, 1.02, 3.997], [5.136, 9.659, 6.811], [2.872, 5.033, 4.837], [1.679, 0.083, 2.128], [5.181, 7.095, 4.758], [8.616, 6.417, 1.888], [1.735, 8.413, 1.275], [2.034, 9.093, 8.492], [0.929, 5.274, 2.561]], "Ti": [[9.817, 7.359, 9.295], [6.315, 0.282, 6.67], [8.218, 5.064, 3.221], [2.01, 5.047, 6.771]], "Zr": [[9.141, 5.038, 0.252], [6.532, 2.767, 1.102], [5.761, 5.308, 7.142], [3.67, 2.998, 4.729], [2.701, 9.398, 10.434], [0.273, 2.431, 6.347], [1.312, 3.219, 9.759], [3.211, 1.504, 7.756], [8.393, 2.446, 8.983], [3.671, 10.256, 5.295], [9.727, 1.978, 2.822], [3.348, 6.933, 4.111], [5.599, 0.102, 10.061], [8.959, 8.372, 2.394], [1.805, 6.462, 0.723], [3.456, 1.163, 1.899], [6.51, 8.242, 5.725], [9.451, 9.881, 5.331], [6.293, 7.531, 9.827], [3.529, 7.648, 8.021], [8.884, 10.346, 10.637], [9.081, 5.121, 6.386], [0.433, 10.462, 8.123], [6.952, 0.23, 3.298]]}}, "structure_relaxed_by_dft": {"cubic_cell_side_angstrom": 10.833, "positions_angstrom": {"Al": [[0.363, 5.636, 4.172], [0.769, 0.88, 0.804], [4.675, 3.795, 9.905], [5.202, 5.67, 1.674], [1.307, 7.915, 6.132], [1.392, 9.319, 2.756], [6.946, 3.064, 5.623], [1.669, 3.787, 1.96]], "O": [[10.237, 0.6, 6.486], [0.068, 9.021, 6.439], [9.898, 0.586, 1.242], [1.539, 6.72, 7.374], [5.223, 2.137, 10.402], [2.284, 1.761, 0.217], [1.161, 1.628, 8.32], [2.387, 2.943, 6.232], [4.166, 10.417, 0.713], [3.051, 8.279, 6.067], [0.48, 2.562, 1.621], [8.056, 8.521, 4.355], [2.197, 0.113, 6.545], [7.433, 1.122, 10.774], [8.239, 6.592, 9.906], [5.659, 9.944, 4.436], [4.578, 1.309, 6.25], [5.38, 3.866, 5.415], [9.469, 6.014, 4.361], [3.831, 0.204, 9.068], [8.226, 3.865, 4.751], [7.072, 9.397, 9.95], [7.737, 9.839, 6.512], [7.687, 2.082, 2.616], [9.525, 3.214, 7.313], [9.722, 6.432, 7.762], [10.799, 6.238, 10.552], [2.843, 9.025, 3.715], [0.082, 2.356, 4.375], [9.785, 9.119, 8.884], [5.448, 1.331, 2.246], [7.385, 6.27, 6.165], [1.082, 4.235, 8.049], [7.634, 3.794, 10.468], [3.736, 5.645, 7.238], [9.171, 4.001, 2.092], [5.888, 6.959, 0.757], [9.506, 0.832, 9.12], [9.62, 8.579, 0.546], [4.569, 8.672, 9.565], [0.913, 10.519, 10.273], [3.604, 6.297, 2.194], [1.239, 7.079, 4.603], [6.969, 1.373, 5.289], [2.091, 4.455, 0.355], [6.456, 4.836, 2.662], [5.54, 5.151, 9.118], [10.094, 3.501, 10.027], [3.106, 3.164, 2.714], [6.668, 1.078, 8.246], [0.303, 4.683, 5.686], [4.937, 4.216, 0.755], [7.628, 9.818, 1.858], [7.19, 3.765, 7.278], [2.719, 7.127, 9.982], [10.6, 9.067, 3.415], [8.965, 0.343, 3.896], [5.708, 7.334, 7.683], [3.355, 3.254, 8.887], [3.406, 1.02, 3.985], [5.13, 9.645, 6.801], [2.846, 5.019, 4.816], [1.663, 0.091, 2.124], [5.166, 7.036, 4.798], [8.585, 6.399, 1.9], [1.73, 8.404, 1.273], [2.031, 9.096, 8.472], [0.927, 5.282, 2.549]], "Ti": [[9.821, 7.353, 9.307], [6.31, 0.28, 6.674], [8.199, 5.053, 3.239], [2.015, 5.045, 6.755]], "Zr": [[9.147, 5.031, 0.273], [6.518, 2.771, 1.098], [5.758, 5.31, 7.101], [3.672, 2.998, 4.706], [2.698, 9.416, 10.406], [0.294, 2.439, 6.344], [1.313, 3.221, 9.737], [3.215, 1.497, 7.748], [8.386, 2.456, 8.963], [3.665, 10.242, 5.278], [9.715, 1.988, 2.83], [3.342, 6.928, 4.11], [5.603, 0.09, 10.066], [8.933, 8.356, 2.397], [1.825, 6.461, 0.722], [3.441, 1.168, 1.895], [6.504, 8.232, 5.724], [9.449, 9.876, 5.319], [6.29, 7.486, 9.806], [3.525, 7.642, 8.015], [8.876, 10.326, 10.623], [9.092, 5.121, 6.375], [0.414, 10.447, 8.118], [6.926, 0.235, 3.287]]}}, "run_times": ["melt and quench on the learned potential PET-MAD-S 1.6 (with VASP's single points, to correct its pressure), 6 runs (96 to 104 atoms): 4,837 to 7,237 s each on 4 vCPUs (AMD EPYC, Intel Xeon).", "r²SCAN+rVV10 relaxation in VASP, 6 runs (96 to 104 atoms): 248 to 662 s each on 16 vCPUs (AMD EPYC, Intel Xeon).", "r²SCAN response to a field in VASP, 4 runs (96 to 104 atoms): 1,188 to 2,237 s each on 16 vCPUs (AMD EPYC, Intel Xeon).", "r²SCAN+rVV10 force constants in VASP, 4 runs (96 to 104 atoms): 569 to 934 s each on 16 vCPUs (AMD EPYC, Intel Xeon).", "r²SCAN+rVV10 elastic constants in VASP, 6 runs (96 to 104 atoms): 644 to 1,205 s each on 16 vCPUs (AMD EPYC, Intel Xeon).", "HSE06 levels in VASP, 4 runs (96 to 104 atoms): 251 to 308 s each on 16 vCPUs (AMD EPYC).", "r²SCAN optical spectrum in VASP, 4 runs (96 to 104 atoms): 689 to 1,149 s each on 16 vCPUs (AMD EPYC, Intel Xeon)."]}